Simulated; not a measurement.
{"formula": "Ba3Bi2ThO9", "space_group": "P-3m1", "property": "optical response and colour of a metal", "method": {"name": "r²SCAN", "program": "dft", "known_error": "In our tests on 21 metals, its reflectance near 633 nm missed the measured one by 4 percentage points in the median, but by 19 to 28 in copper, TiN and AuAl₂, and in an earlier test by 38 in VN."}, "notes": ["The spectrum is that of independent particles, without local fields or spin–orbit coupling. The free electrons' damping isn't calculated, but taken as 0.1 eV. The transitions between bands are smeared by 0.1 eV, and their lifetimes, which would smooth peaks and dips, are left out.", "A reflectance is a flat surface's at normal incidence, and the colour is that of its mirror reflection in daylight. They and ε are means over polarisations. The film is free-standing and has that mean ε, and the sunlight is AM1.5G. The sphere is far smaller than the wavelength, and a value for a range is a mean over photon energy. The dip is the lowest clear local minimum from 390 to 750 nm, and its place is only rough."], "caution": "Some of these results are doubtful; see the notes after them.", "structure": {"cell": {"a": 6.268, "c": 7.704}, "sites": [["Ba", "1a", 0, 0, 0], ["Ba", "2d", "1/3", "2/3", 0.3135], ["Bi", "2d", "1/3", "2/3", 0.8345], ["Th", "1b", 0, 0, 0.5], ["O", "3e", 0.5, 0, 0], ["O", "6i", 0.1696, 0.8304, 0.671]], "relaxed_in": "r²SCAN", "starting_structure": "a calculated one from the Alexandria database"}, "values": {"unscreened_plasma_energy_of_free_electrons_eV": null, "polarisation_of_plasmon_and_onset": "none, as they are those of the mean ε", "lowest_plasmon_eV": null, "interband_onset_eV": null, "reflectance_percent": {"450 nm": 16, "550 nm": 11, "633 nm": 8, "650 nm": 9}, "permittivity_at_633_nm": {"ε1": 2.6, "ε2": 1.3}, "dip_in_reflectance": {"wavelength_nm": 630, "reflectance_percent": 8}, "interband_ε2": {"0.5 eV": 15, "0.75 eV": 8.2, "1 eV": 5.5, "1.25 eV": 4.1, "1.5 eV": 3.3, "2 eV": 1.2, "3 eV": 2.0, "5 eV": 1.5}, "colour_CIELAB": {"L*": 39, "a*": -2, "b*": -12, "C*": 13}, "sunlight_absorbed_by_an_opaque_piece_percent": 81, "daylight_through_a_10_nm_film_percent": 88, "width_of_hyperbolic_range_eV": 0.0, "absorption_of_a_small_sphere_in_water_um2_per_um3": {"400 to 700 nm": 6.3, "700 to 1350 nm": 12}, "mean_interband_ε2_from_800_to_2500_nm": 6.4}, "ground_state": {"method": "r²SCAN", "program": "dft", "energy_above_hull_meV_per_atom": 55, "magnetic_order": "none"}, "notes_on_the_results": {"notes": ["In this method it is a semimetal, whose few free carriers depend on how the Fermi level is smeared. Their plasma energy comes out about 0.8 eV (1.0 across c and 0.4 along c), which is too rough to count as a value, and the plasmon gets none either.", "Up to 8 eV, the mean ε₂ of the transitions between bands has local peaks of 2.1 at 3.2 eV and 3.3 at 4.5 eV. It is already over 1 at 0.3 eV, the lowest energy that is looked at, so no onset is given. But it falls under 1 higher up. Counting only energies below 5 eV, it stays there longest from 2.13 eV, and that stretch ends at 2.54 eV.", "At 633 nm, by axis, ε is 1.6 + 0.79i across c and 4.7 + 2.3i along c. Depending on the polarisation, it reflects 3% across c and 16% along c, a contrast of 13 points.", "Between 0.5 and 5 eV, a small sphere of it in water absorbs with its most prominent peak at 4.64 eV, where its cross-section for each volume is 23 μm² per μm³ and ε is 3.8 + 3.2i. The sphere's plasmon needs ε₁ near −3.5 and a small ε₂.", "The remaining notes are on the crystal's structure and ground state.", "The ground state's bands, in r²SCAN, touch or overlap only slightly, and that functional can close a real gap."]}, "run_times": {"this_property": ["r²SCAN single point with independent-particle optics (15 atoms, 288 k-points, 169 bands, k·p interpolation between the k-points): 90 s on 4 vCPUs (Intel Xeon)."]}}